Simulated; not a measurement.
{"formula": "Ba5RhAu2", "space_group": "C2/c", "property": "electric field gradients and quadrupole couplings", "method": {"name": "r²SCAN", "program": "dft", "known_error": "These runs use's own PAW data, which differ from the ground state's."}, "notes": ["The gradients are for atoms at rest. Vzz is the tensor's principal value of largest size. A coupling is the size of eQVzz/h, for the isotope's tabulated quadrupole moment Q (Stone, IAEA, INDC(NDS)-0833, 2021). A site's number counts its element's sites in the structure's order.", "Spin–orbit coupling is left out, which can move the gradients at and beside Au. In our tests it moved some heavy elements' by next to nothing, and Bi's in Bi₂Se₃ by over half."], "caution": "Some of these results are doubtful; see the notes after them.", "values": {"sites": {"Ba1": {"Vzz_1e21_V_per_m2": -6.8, "asymmetry": 0.88, "isotope": "137Ba", "quadrupole_coupling_size_MHz": 38.8, "highest_NQR_line_MHz": 21.8}, "Ba2": {"Vzz_1e21_V_per_m2": 5.53, "asymmetry": 0.76, "isotope": "137Ba", "quadrupole_coupling_size_MHz": 31.6, "highest_NQR_line_MHz": 17.2}, "Ba3": {"Vzz_1e21_V_per_m2": -5.52, "asymmetry": 0.66, "isotope": "137Ba", "quadrupole_coupling_size_MHz": 31.5, "highest_NQR_line_MHz": 16.8}, "Rh": {"Vzz_1e21_V_per_m2": 2.57, "asymmetry": 0.69}, "Au": {"Vzz_1e21_V_per_m2": -9.53, "asymmetry": 0.85, "Vzz_axis": "at 69° to its shortest bond (to Ba)", "isotope": "197Au", "quadrupole_coupling_size_MHz": 126, "highest_NQR_line_MHz": 70.2}}}, "structure": {"cell": {"a": 19.096, "b": 7.762, "c": 8.559, "beta": 97.09}, "sites": [["Ba", "4e", 0, 0.0723, 0.25], ["Ba", "8f", 0.1006, 0.3904, 0.9197], ["Ba", "8f", 0.213, 0.068, 0.304], ["Rh", "4c", 0.25, 0.25, 0], ["Au", "8f", 0.0974, 0.2082, 0.5699]], "relaxed_in": "r²SCAN", "starting_structure": "a calculated one from the Alexandria database"}, "ground_state": {"method": "r²SCAN", "program": "dft", "energy_above_hull_meV_per_atom": 28, "magnetic_order": "none"}, "notes_on_the_results": {"notes": ["By Löwdin's projections in the DFT code, Au's d orbitals hold 9.72 electrons, and dxy + dx²−y² − (dxz + dyz)/2 − dz² is −0.02, with z along the axis of Vzz. These counts move charge from anions to cations, so they compare only between sites with like neighbours, and to about 0.03 electron. A positive imbalance makes Vzz more positive, but uneven p orbitals, which aren't counted, often outweigh it.", "The gradient at Au is less sure than the known error says. Those of linear gold(I) were 11 to 38% too small, and those of square-planar gold(III) up to 1.9 mm/s off, most of all where the measured one is near zero.", "At Ba1, Ba2, Ba3 and Rh, a coarser mesh of k-points may change the gradient by up to a quarter, or by 0.04 × 10²¹ V/m² where it is small.", "Where the asymmetry is near 1, Vzz's sign and axis say little.", "The remaining notes are on the crystal's structure and ground state.", "The crystal lies 28 meV per atom above another structure of this formula, one built by analogy with a form of La₅RhAu₂, in space group Pbam."]}, "run_times": {"this_property": ["r²SCAN single point with electric field gradients (16 atoms, 360 k-points): 55 s on 16 vCPUs (Intel Xeon).", "r²SCAN single point with electric field gradients on a coarser k-mesh as a check (16 atoms, 162 k-points): 2.5 min on 4 vCPUs (Intel Xeon).", "r²SCAN single point (16 atoms, 162 k-points): 41 s on 16 vCPUs (Intel Xeon).", "Together these used 36 vCPU-minutes."]}}